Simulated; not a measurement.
{"formula": "Rb3Ca2USe6", "space_group": "C2/m", "property": "magnetic ground state among collinear orders", "method": {"name": "r²SCAN+rVV10", "program": "dft", "known_error": "On compounds of Ce, Yb and the actinides in our tests, it told rightly whether a magnet has a net moment or is an antiferromagnet in 29 of 41, and gave moments to 30 of 43 that have no magnetic order. Its competing phases and elements may have used any of our builds. Put on one zero, their energies agreed within 0.13 meV per atom in nine of ten, but about one magnetic run in fifty ended in another state."}, "notes": ["The moments are spins alone, and a site's is that within a sphere whose radius is about 0.4 of its atom's shortest bond.", "A label such as Se1 counts that element's sites, in the structure's order.", "The values with spin–orbit coupling rest on a further run, with no atom moved and the spins started along c. All the others leave it out. A small change in an actinide's spin doesn't show that the coupling matters little.", "A partly filled 5f shell has several states in r²SCAN, and a calculation can end in one that is up to 0.1 eV per atom above the lowest, with another gap and another ranking of the magnetic orders.", "The moments on uranium are the spins alone, without the orbital moment, which opposes the spin and is usually as large or larger. The real moments on uranium, and their order, may be quite different, or they may vanish.", "r²SCAN puts the filled 5f levels of uranium too high and the empty ones too low, so the real gap may be much wider than r²SCAN's.", "With spin–orbit coupling a gap in r²SCAN+rVV10 is usually too narrow, so it needn't be nearer the real one than the gap without.", "The nearest spins form triangles, whose three spins can't all be opposed. So a non-collinear order, which this search leaves out, may be lower."], "caution": "Some of these results are doubtful; see the notes after them.", "values": {"magnetic_order": "antiferromagnetic", "kind_of_order_is_decided_in_this_method": true, "net_moment_μB_per_formula_unit": 0.0, "site_moments_μB": {"U": [1.35, -1.35], "Se1": [0.05, -0.05], "Se2": [0.05, -0.05]}, "with_spin_orbit": {"sizes_of_spin_moments_μB": {"U": 1.22}}, "without_it_on_the_same_k_points": {"sizes_of_spin_moments_μB": {"U": 1.35}}, "list_of_orders": [{"order": "the ground state's order (spins opposed in 2/3 of the U–U pairs at 7.37 Å and none at 8.23 Å)", "energy_meV_per_magnetic_atom": -1.6}, {"order": "spins opposed in 2/3 of the U–U pairs at 7.37 Å and all at 8.23 Å", "energy_meV_per_magnetic_atom": -1.4}, {"order": "spins opposed in none of the U–U pairs at 7.37 Å and all at 8.23 Å", "energy_meV_per_magnetic_atom": -0.6}, {"order": "parallel spins", "energy_meV_per_magnetic_atom": 0}]}, "structure": {"cell": {"a": 7.368, "b": 12.751, "c": 8.228, "beta": 107.3}, "sites": [["Rb", "2a", 0, 0, 0], ["Rb", "4g", 0, 0.3266, 0], ["Ca", "4h", 0, 0.166, 0.5], ["U", "2d", 0, 0.5, 0.5], ["Se", "4i", 0.2543, 0, 0.6995], ["Se", "8j", 0.2223, 0.3432, 0.6967]], "relaxed_in": "r²SCAN+rVV10", "starting_structure": "a calculated one from the Alexandria database"}, "ground_state": {"method": "r²SCAN+rVV10", "program": "dft", "energy_above_hull_meV_per_atom": 0}, "notes_on_the_results": {"notes": ["By their coarse meshes of k-points, the list's energies can be several meV off.", "Spins are opposed in 2/3 of the U–U pairs at 7.37 Å and in none at 8.23 Å. The spins form alternating (110) layers, 6.2 Å apart. With its spins parallel, the net moment is 1.00 μB per formula unit, which counts the spin outside the spheres too. The spins lie 7.4 Å or more apart and hardly couple, so they would be paramagnetic at all but the lowest temperatures.", "This is the lowest state found from seven collinear starts. The list's distances and energies, per U, are from rougher runs with fewer k-points, on the structure relaxed from parallel spins. With the full k-points, and relaxed only where that promised a gain, this state lies 1.4 meV per U below parallel spins. Relaxing this order promised next to no gain, so its structure is the one to which the parallel start relaxed. The list leaves out the state without moments, which lies at +691.", "The ground state's band edges weren't searched for again with spin–orbit coupling, so its gap with that may be too wide."]}}